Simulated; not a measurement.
{"formula": "RbIrCdIn2", "space_group": "P4/mmm", "property": "Bader charges", "method": {"name": "r²SCAN, with Bader's analysis of the density", "program": "our DFT code", "known_error": "In our tests on over 100 crystals, our DFT code's and VASP's mean charges of an element differed by 0.01 e in the median, and by about 0.3 e at most, in perchlorates, where our DFT code's match a calculation with all the electrons."}, "notes": ["A Bader charge is not an oxidation state: in a salt it's usually smaller, and in an alloy it also counts how the atoms share the space.", "Our own script averages the atoms' charges, and gives any maximum of the density on a bond between two like atoms of a non-metal or metalloid to those atoms.", "Electrons between the atoms, as in an electride, count as an atom's unless the density has a maximum there.", "The values leave out spin–orbit coupling."], "values": {"mean_charges_e": {"Rb": 0.72, "Ir": -1.38, "Cd": 0.12, "In": 0.27}, "mean_basin_volumes_Å3": {"Rb": 27.5, "Ir": 28.2, "Cd": 28.8, "In": 29.6}}, "structure": {"cell": {"a": 5.176, "c": 5.364}, "sites": [["Rb", "1a", 0, 0, 0], ["Ir", "1d", 0.5, 0.5, 0.5], ["Cd", "1c", 0.5, 0.5, 0], ["In", "2e", 0, 0.5, 0.5]], "relaxed_in": "r²SCAN", "starting_structure": "a calculated one from the Open Quantum Materials Database"}, "ground_state": {"method": "r²SCAN", "program": "our DFT code", "energy_above_hull_meV_per_atom": 0, "magnetic_order": "none"}, "run_times": {"this_property": ["Our DFT code, r²SCAN single point with Bader charges (5 atoms, 588 k-points): 18 s on 4 vCPUs (Intel Xeon)."]}}